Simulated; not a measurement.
{"formula": "MnTa6C3S6", "space_group": "C2/m", "property": "electric field gradients and quadrupole couplings", "method": {"name": "r²SCAN", "program": "dft", "known_error": "In our tests on 74 crystals, none a known magnet or with a U, 83 quadrupole couplings lay typically 10% from the measured ones, but small ones can be far off, and in four salts with nearly degenerate d orbitals Fe's Mössbauer splittings were mostly 1.6 to 3 times too large."}, "notes": ["The gradients are for atoms at rest. Vzz is the tensor's principal value of largest size. A coupling is the size of eQVzz/h, for the isotope's tabulated quadrupole moment Q (Stone, IAEA, INDC(NDS)-0833, 2021). A site's number counts its element's sites in the structure's order.", "Spin–orbit coupling is left out, which can move the gradients at and beside Ta. In our tests it moved some heavy elements' by next to nothing, and Bi's in Bi₂Se₃ by over half.", "The gradients are those of the magnetic state, whose order, uneven filling of the orbitals or slight distortion can give a site a gradient or an asymmetry that the structure's symmetry forbids. Where it makes a site's atoms differ, the largest is given. An NQR line leaves out the hyperfine field of that order, which would split it.", "The remaining notes are on the crystal's structure and ground state.", "r²SCAN can give a metal moments that are too large, or that the real one lacks, and can choose the wrong order."], "values": {"sites": {"Mn": {"Vzz_1e21_V_per_m2": -2.08, "asymmetry": 0.1, "Vzz_axis": "at 48° to its shortest bond (to S)", "isotope": "55Mn", "quadrupole_coupling_size_MHz": 16.6, "highest_NQR_line_MHz": 4.96}, "Ta1": {"Vzz_1e21_V_per_m2": -3.52, "asymmetry": 0.11, "isotope": "181Ta", "quadrupole_coupling_size_MHz": 270, "highest_NQR_line_MHz": 57.7}, "Ta2": {"Vzz_1e21_V_per_m2": -4.25, "asymmetry": 0.11, "isotope": "181Ta", "quadrupole_coupling_size_MHz": 326, "highest_NQR_line_MHz": 69.8}, "C1": {"Vzz_1e21_V_per_m2": 0.26, "asymmetry": 0.42}, "C2": {"Vzz_1e21_V_per_m2": 0.24, "asymmetry": 0.19}, "S1": {"Vzz_1e21_V_per_m2": 2.19, "asymmetry": 0.46, "isotope": "33S", "quadrupole_coupling_size_MHz": 3.68, "highest_NQR_line_MHz": 1.9}, "S2": {"Vzz_1e21_V_per_m2": 2.2, "asymmetry": 0.4, "isotope": "33S", "quadrupole_coupling_size_MHz": 3.69, "highest_NQR_line_MHz": 1.89}}}, "structure": {"cell": {"a": 5.746, "b": 9.956, "c": 9.005, "beta": 102.25}, "sites": [["Mn", "2a", 0, 0, 0], ["Ta", "4i", 0.1241, 0, 0.373], ["Ta", "8j", 0.1237, 0.3334, 0.3705], ["C", "2d", 0, 0.5, 0.5], ["C", "4h", 0, 0.1679, 0.5], ["S", "4i", 0.2738, 0, 0.8152], ["S", "8j", 0.2296, 0.1677, 0.1854]], "relaxed_in": "r²SCAN", "starting_structure": "a calculated one from the Materials Project"}, "ground_state": {"method": "r²SCAN", "program": "dft", "energy_above_hull_meV_per_atom": 0, "magnetic_order": "antiferromagnetic"}, "notes_on_the_results": {"notes": ["By Löwdin's projections, Mn's d orbitals hold 5.38 electrons, and dxy + dx²−y² − (dxz + dyz)/2 − dz² is −0.07, with z along the axis of Vzz. These counts move charge from anions to cations, so they compare only between sites with like neighbours, and to about 0.03 electron. A positive imbalance makes Vzz more positive, but uneven p orbitals, which aren't counted, often outweigh it.", "At Ta1, Ta2, C1, C2, S1 and S2, a coarser mesh of k-points may change the gradient by up to a quarter, or by 0.04 × 10²¹ V/m² where it is small."]}, "run_times": {"this_property": ["r²SCAN single point with electric field gradients, 2 runs (32 atoms, spin-polarised): 77 s (120 k-points) and 1.9 min (224 k-points) on 16 vCPUs (AMD EPYC).", "r²SCAN single point (32 atoms, 243 k-points, spin-polarised): 3.4 min on 16 vCPUs (AMD EPYC).", "Together these used 1.8 vCPU-hours."]}}